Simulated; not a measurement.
{"formula": "SiSe2", "space_group": "Cmc2_1", "property": "electric field gradients and quadrupole couplings", "method": {"name": "r²SCAN+rVV10", "program": "dft", "known_error": "In our tests on 74 crystals, 83 quadrupole couplings of various elements lay typically 10% from the measured ones, and within 25% four times in five, though small ones can be far off."}, "notes": ["The gradients are for atoms at rest. Vzz is the tensor's principal value of largest size. A site's number counts its element's sites in the structure's order.", "The remaining notes are on the crystal's structure and ground state.", "The gap in r²SCAN+rVV10 is typically 20 to 30% too narrow, by our tests."], "structure": {"cell": {"a": 3.558, "b": 14.283, "c": 6.019}, "sites": [["Si", "4a", 0, 0.0758, 0], ["Se", "4a", 0, 0.0744, 0.3807], ["Se", "4a", 0, 0.3329, 0.3872]], "relaxed_in": "r²SCAN+rVV10", "starting_structure": "a calculated one from the Alexandria database"}, "values": {"sites": {"Si": {"Vzz_1e21_V_per_m2": -0.62, "asymmetry": 0.21}, "Se1": {"Vzz_1e21_V_per_m2": -38.6, "asymmetry": 0.57, "Vzz_axis": "along a"}, "Se2": {"Vzz_1e21_V_per_m2": -35.9, "asymmetry": 0.49, "Vzz_axis": "at 89° to its shortest bond (to Si)"}}}, "ground_state": {"method": "r²SCAN+rVV10", "program": "dft", "energy_above_hull_meV_per_atom": 50, "magnetic_order": "none"}, "notes_on_the_results": {"notes": ["By Löwdin's projections, Se1's p orbital along the axis of Vzz holds 1.79 electrons, and the two across it 1.32 each on average; Se2's p orbital along the axis of Vzz holds 1.79 electrons, and the two across it 1.32 each on average. These counts move charge from anions to cations, so they compare only between sites with like neighbours, and to about 0.03 electron. In our tests such counts followed large changes of a gradient, but not always those of about 10%.", "The remaining notes are on the crystal's structure and ground state.", "The crystal's relaxation began in space group Cm with 6 atoms in the primitive cell, and ended within 0.03 Å of the higher symmetry of space group Cmc2_1.", "The crystal lies 50 meV per atom above another structure of this formula, one built by analogy with a form of SiS₂, in space group P2_1/c.", "Another structure of this formula, a measured one (COD 2107125) in space group Ibam, whose strongest bonds, judged by their lengths, form chains, lies 35 meV per atom below the crystal."]}, "run_times": {"this_property": ["r²SCAN+rVV10 single point with electric field gradients (6 atoms, 270 k-points): 21 s on 4 vCPUs (AMD EPYC).", "r²SCAN+rVV10 single point (6 atoms, 270 k-points): 30 s on 4 vCPUs (AMD EPYC).", "Together these used 3.4 vCPU-minutes."]}}